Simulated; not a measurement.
{"formula": "Sr3InAlO6", "space_group": "R-3c", "property": "electronic permittivity and Born charges", "method": {"name": "HSE06 perturbation theory, with the ions held, on the structure from r²SCAN", "program": "dft", "known_error": "In our tests of HSE06 on 19 crystals without moments, the electronic permittivity was typically 2% from the measured one, and at worst 35% too low."}, "notes": ["The indices and the reflectance, at normal incidence, hold well below the gap and above the vibrations, and the polarisability is by Clausius and Mossotti's relation. A single permittivity is a mean over directions, and the single index and the reflectance follow from the mean electronic permittivity. The principal indices are listed lowest first, and the birefringence is their spread.", "Tensors have x along a and y in the plane of a and b, and a Born tensor is that of the atom at its site's listed position, with a row for each direction of the field.", "The structure's stability wasn't tested in HSE06.", "The remaining notes are on the crystal's structure and ground state.", "The gap in r²SCAN is typically 20 to 30% too narrow, by our tests."], "values": {"electronic_permittivity": 3.55, "refractive_index": 1.88, "principal_refractive_indices": [1.859, 1.859, 1.934], "birefringence": 0.075, "reflectance_below_the_gap": 0.094, "electronic_polarisability_Å3_per_formula_unit": 16.3, "electronic_permittivity_tensor": [[3.46, 0, 0], [0, 3.46, 0], [0, 0, 3.74]], "born_charges_e": [{"site": "Sr", "mean": 2.5, "tensor": [[2.52, 0, 0], [0, 2.65, 0.24], [0, 0.16, 2.32]]}, {"site": "In", "mean": 3.03, "tensor": [[2.65, 0, 0], [0, 2.65, 0], [0, 0, 3.79]]}, {"site": "Al", "mean": 2.85, "tensor": [[2.55, -0.02, 0], [0.02, 2.55, 0], [0, 0, 3.44]]}, {"site": "O", "mean": -2.23, "tensor": [[-2.0, 0.22, -0.03], [0.23, -2.31, -0.03], [-0.02, -0.02, -2.37]]}]}, "structure": {"cell": {"a": 9.662, "c": 11.027}, "sites": [["Sr", "18e", 0.364, 0, 0.25], ["In", "6a", 0, 0, 0.25], ["Al", "6b", 0, 0, 0], ["O", "36f", 0.0201, 0.1694, 0.3922]], "relaxed_in": "r²SCAN", "starting_structure": "a guess, made by putting other elements into another crystal's structure, and relaxing or resizing it with learned potentials"}, "ground_state": {"method": "r²SCAN", "program": "dft", "energy_above_hull_meV_per_atom": 9, "magnetic_order": "none"}, "run_times": {"this_property": ["HSE06 single point (22 atoms, 3×3×3 k-mesh): 19 s on 16 vCPUs (AMD EPYC).", "HSE06 DFPT permittivity and Born charges with their ground state (22 atoms, 3×3×3 k-mesh, further k-points of its own for the field's response): 54 s on 32 vCPUs (AMD EPYC).", "Together these used 34 vCPU-minutes."]}}